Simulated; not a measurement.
{"formula": "YFe3Al9", "space_group": "C2/m", "property": "plasma frequency and Fermi velocity", "method": {"name": "r²SCAN", "program": "The DFT code and BoltzTraP2 26.3.1", "known_error": "In our tests on 28 metals, its plasma frequencies missed the measured ones by 13% in the median and were mostly too high, most of all in the magnets Fe and FeSn, at 1.7 and 2.6 times the measured."}, "notes": ["BoltzTraP2 interpolated the bands from 2367 irreducible k-points. The sums over the Fermi surface are at 300 K, without spin–orbit coupling. The plasma frequency is Drude's, unscreened. All electrons are taken to have one mean free path λ, which isn't calculated. Correlations that make electrons heavier are left out.", "These are the figures of the magnetic order that is given, and can change much with that order.", "The remaining notes are on the crystal's structure and ground state.", "r²SCAN can give a metal moments that are too large, or that the real one lacks, and can choose the wrong order."], "values": {"plasma_frequency_eV": 3.28, "rms_fermi_velocity_1e5_m_per_s": 4.4, "resistivity_times_mean_free_path_1e-16_ohm_m2": 22.6, "lowest_plasma_frequency_eV": 3.0, "highest_plasma_frequency_eV": 3.7, "resistivity_times_mean_free_path_along_best_axis_1e-16_ohm_m2": 17.6, "resistivity_times_mean_free_path_along_worst_axis_1e-16_ohm_m2": 28.9, "spin_polarisation_of_current_percent": 40}, "structure": {"cell": {"a": 5.028, "b": 12.497, "c": 6.682, "beta": 111.28}, "sites": [["Y", "2a", 0, 0, 0], ["Fe", "2d", 0, 0.5, 0.5], ["Fe", "4e", 0.25, 0.25, 0], ["Al", "2c", 0, 0, 0.5], ["Al", "8j", 0.0968, 0.3879, 0.2147], ["Al", "8j", 0.1771, 0.1769, 0.3386]], "relaxed_in": "r²SCAN", "starting_structure": "a calculated one from the Materials Project"}, "ground_state": {"method": "r²SCAN", "program": "dft", "energy_above_hull_meV_per_atom": 0, "magnetic_order": "ferromagnetic"}, "notes_on_the_results": {"notes": ["The plasma frequency is 3.70 eV at 12° from [10−1], 3.09 along b and 3.00 at 5° from [101], with a root mean square of 3.28.", "The resistivity times λ is 17.6 × 10⁻¹⁶ Ω m² at 17° from [10−1], 24.0 along b and 28.9 along [101], with a harmonic mean of 22.6.", "The mean plasma frequency is 2.75 eV for the majority spin and 1.79 eV for the minority spin, which add in squares. In these sums the two spins have 0.13 and 0.19 states per eV and atom, with root-mean-square velocities of 5.88 and 3.08 × 10⁵ m/s. With one relaxation time, the current's spin polarisation is 40%, in favour of the majority spin."]}, "run_times": {"this_property": ["r²SCAN single point with band energies, 5 runs (13 atoms, 640 k-points, spin-polarised): from 32 s (bands at 125 k-points) to 44 s (bands at 413 k-points) on 16 vCPUs (AMD EPYC), summing to 3.0 min.", "BoltzTraP2, band interpolation and Boltzmann transport, 4 runs (13 atoms): from 9 s (12 bands, 125 irreducible k-points) to 36 s (13 bands, 2,367 irreducible k-points) on 4 vCPUs (AMD EPYC), summing to 67 s.", "r²SCAN single point with band energies, 6 runs (13 atoms, 640 k-points, spin-polarised): from 32 s (bands at 320 k-points) to 42 s (bands at 592 k-points) on 16 vCPUs (AMD EPYC), summing to 3.9 min.", "Together these used 1.9 vCPU-hours."]}}